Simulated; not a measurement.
{"formula": "La2Rh2O7", "space_group": "Fd-3m", "property": "Bader charges", "method": {"name": "r²SCAN, with Bader's analysis of the density", "program": "our DFT code", "known_error": "In our tests on over 100 crystals, our DFT code's and VASP's mean charges of an element differed by 0.01 e in the median, and by about 0.3 e at most, in perchlorates, where our DFT code's match a calculation with all the electrons."}, "notes": ["Sites are numbered by element in the order of the structure's list, and are given only where an element's atoms differ by 0.05 e or more.", "A Bader charge is not an oxidation state: in a salt it's usually smaller, and in an alloy it also counts how the atoms share the space.", "Our own script averages the atoms' charges, and gives any maximum of the density on a bond between two like atoms of a non-metal or metalloid to those atoms.", "Electrons between the atoms, as in an electride, count as an atom's unless the density has a maximum there.", "The remaining notes are on the crystal's structure and ground state.", "Without a U, r²SCAN can turn an insulating oxide or halide with moments into a metal.", "r²SCAN can give a metal moments that are too large, or that the real one lacks, and can choose the wrong order."], "caution": "The crystal's structure or ground state is in some doubt; see the notes after the results.", "values": {"mean_charges_e": {"La": 2.16, "Rh": 1.64, "O": -1.09}, "charges_of_unlike_sites_e": {"O1": -1.35, "O2": -1.04}, "mean_basin_volumes_Å3": {"La": 17.4, "Rh": 11.5, "O": 12.2}}, "structure": {"origin_choice": 2, "cell": {"a": 10.461}, "sites": [["La", "16c", 0, 0, 0], ["Rh", "16d", 0.5, 0.5, 0.5], ["O", "8a", 0.125, 0.125, 0.125], ["O", "48f", 0.4222, 0.125, 0.125]], "relaxed_in": "r²SCAN", "starting_structure": "a calculated one from the Alexandria database"}, "ground_state": {"method": "r²SCAN", "program": "our DFT code", "energy_above_hull_meV_per_atom": 25, "magnetic_order": "ferromagnetic"}, "notes_on_the_results": {"notes": ["The remaining notes are on the crystal's structure and ground state.", "The Rh ions lie on a symmetry axis and, by a rough count from the net moment, may have their d level partly filled, and no run started from a Jahn–Teller distortion that alternates from ion to ion. So r²SCAN could have missed a gap that needs such a distortion, or an order of the orbitals or charges.", "The ground state leaves out spin–orbit coupling, which is strong on Rh, and can change or remove the moments, and with them the order and any gap."]}, "run_times": {"this_property": ["Our DFT code, r²SCAN single point with Bader charges (22 atoms, 8×8×8 k-mesh, spin-polarised): 32 s on 16 vCPUs (AMD EPYC)."]}}